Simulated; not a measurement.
{"formula": "AlGeP", "space_group": "P3m1", "property": "refractive index and optical absorption", "method": {"name": "r²SCAN by independent particles, moved to HSE06's gap, without excitons, local fields, phonons or spin–orbit coupling", "program": "dft", "known_error": "In our tests on 54 crystals with direct gaps over 1.2 eV, it missed the refractive index measured below the gap by 3% on average, while Abbe numbers were about a quarter too high, and absorption near the edge was often only half the measured."}, "notes": ["The onsets share the error of HSE06's gap. In our tests on 150 semiconductors to which it gave 1 to 4 eV, HSE06 missed the measured gap by 0.3 eV on average, and was up to about 1 eV too narrow in ionic ones."], "caution": "Some of these results are doubtful; see the notes after them.", "structure": {"cell": {"a": 3.92, "c": 9.641}, "sites": [["Al", "1a", 0, 0, 0], ["Al", "1b", "1/3", "2/3", 0.3268], ["Ge", "1a", 0, 0, 0.7411], ["Ge", "1c", "2/3", "1/3", 0.6521], ["P", "1b", "1/3", "2/3", 0.0816], ["P", "1c", "2/3", "1/3", 0.4067]], "relaxed_in": "r²SCAN", "starting_structure": "a calculated one from the Alexandria database"}, "values": {"refractive_index_at_long_wavelengths": 3.07, "electronic_permittivity": 9.4, "refractive_index_at_589_nm": 3.38, "birefringence_at_long_wavelengths": 0.027, "birefringence_at_589_nm": 0.001, "abbe_number": null, "onset_of_direct_absorption_at_1_per_μm_eV": 1.8, "onset_above_band_gap_eV": 0.51, "onset_of_direct_absorption_at_10_per_μm_eV": 2.87, "direct_absorption_at_589_nm_per_μm": 3.4, "efficiency_of_an_ideal_solar_cell_0.5_μm_thick_by_direct_absorption_percent": 17.1}, "ground_state": {"method": "r²SCAN", "program": "dft", "energy_above_hull_meV_per_atom": 63, "magnetic_order": "none"}, "notes_on_the_results": {"notes": ["Every transition is moved up by 0.34 eV, which makes the least direct gap 1.77 eV, as in HSE06. The band gap in HSE06 is 1.29 eV, and without phonons nothing is absorbed between the two.", "The transition across r²SCAN's least direct gap, at Γ, is allowed: its Kane energy 2|p|²/m is 7.57 eV, as a mean over polarisations (11 across c and 0.00 along c). That is summed over the 2 transitions within about 0.03 eV of the lowest.", "Some polarisation reaches 1 per μm at 1.79 eV, and at 2.67 eV all of them do, a spread of 0.89 eV. By axis, it is first reached at 1.79 eV across c and 2.67 eV along c.", "Up to 9 eV, the mean ε₂, smoothed, has peaks of 1.2 at 2.0 eV and 25 at 4.9 eV.", "Light of 589 nm lies above the direct gap, so the index there is the real part of a complex one, which we haven't tested and which can change fast with the wavelength. The mean index rises by 0.1597 from 656 to 486 nm, for an Abbe number of 14.9, which doesn't count, since the crystal absorbs at or near those wavelengths.", "Sunlight (AM1.5G) offers 36.2 mA/cm² above the band gap of 1.29 eV, of which a film 500 nm thick on a mirror, with no reflection at its front, absorbs 19.1 by direct transitions. With only the radiative loss of a perfect absorber with that gap, a film's efficiency would be 17.1%. With so indirect a gap a real film also absorbs with a phonon's help, as silicon does, and could be far more efficient.", "Spin–orbit coupling, which is left out, narrows the band gap by 0.08 eV, and may move the onsets by as much.", "The remaining notes are on the crystal's structure and ground state.", "At its size, the gap in r²SCAN is typically 20 to 40% too narrow, by our tests, and can be under half the real one."]}, "run_times": {"this_property": ["HSE06 single point with band energies (6 atoms, 144 k-points, bands at 2 k-points): 14 s on 16 vCPUs (AMD EPYC).", "r²SCAN single point with independent-particle optics, 2 runs (6 atoms, 144 k-points): 8 s (1 k-point for the optics, 10 empty bands) and 33 s (25 empty bands) on 4 vCPUs (AMD EPYC).", "Together these used 6.5 vCPU-minutes."]}}